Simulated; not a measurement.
{"formula": "SrYAuTe3", "space_group": "P2_1/m", "property": "Seebeck coefficient against doping and temperature", "of": {"carriers": "holes"}, "method": {"name": "Boltzmann equation at a constant relaxation time, on r²SCAN's bands with spin–orbit coupling and without rVV10", "program": "The DFT code and BoltzTraP2 26.3.1", "known_error": "In our tests on 18 doped crystals with gaps under 1 eV in r²SCAN, it missed 76 measured coefficients by 24 μV/K in the median, and nine in ten by under 100. Our checks add no k-points between the lines that a note describes, so a value can occasionally be off by several times what they show, above all where many bands cross near an edge, as in a supercell."}, "notes": ["Each mass is that of one parabolic band with as many holes and the same conductivity or Seebeck coefficient. Those are of the holes alone, and count the undoped crystal's own among them.", "The values without an axis are for grains of all orientations side by side. In so low a symmetry the axes are the conductivity's principal ones, which are found anew at each doping and temperature.", "While one sign of carrier conducts, the coefficient depends on how the relaxation time changes with energy, and not on its length. The second set of values has scattering in proportion to the density of states, which in doped crystals missed measurements by more, nearly always falling short, and sometimes had the wrong sign.", "The highest power factor is sought among the dopings of 10¹⁷ to 10²¹ per cm³ that give the coefficient the carriers' own sign, and leave the Fermi level within 0.5 eV of the gap.", "Doping only moves the Fermi level in the static crystal's bands, which is crude at 10²¹ per cm³. Phonon drag and polarons are left out, and whether the crystal can be so doped or so heated isn't calculated.", "The remaining notes are on the crystal's structure and ground state.", "Without spin–orbit coupling, a narrow gap in r²SCAN+rVV10 of a compound of Sb, Te, Hg or Tl can be too wide as well as too narrow.", "With spin–orbit coupling a gap in r²SCAN+rVV10 is usually too narrow, so it needn't be nearer the real one than the gap without."], "caution": "Some of these results are doubtful; see the notes after them.", "values": {"net_doping_per_cm3": [1e+18, 1e+19, 1e+20, 1e+21], "seebeck_coefficient_microvolt_per_K": {"300 K": [400, 213, 80, 15], "600 K": [437, 312, 142, 35], "900 K": [21, 308, 188, 59]}, "seebeck_coefficient_with_scattering_by_density_of_states_microvolt_per_K": {"300 K": [336, 151, 26, 3], "600 K": [352, 237, 73, 3], "900 K": [-62, 218, 115, 8]}, "seebeck_coefficient_by_axis_microvolt_per_K": {"best conducting": {"300 K": [402, 214, 82, 9], "600 K": [471, 316, 146, 25], "900 K": [172, 338, 190, 47]}, "second": {"300 K": [397, 210, 76, 43], "600 K": [331, 306, 137, 76], "900 K": [-266, 210, 187, 99]}, "third": {"300 K": [395, 207, 65, 40], "600 K": [354, 291, 117, 62], "900 K": [34, 234, 168, 88]}}, "conductivity_over_relaxation_time_1e18_per_ohm_m_s": {"300 K": [0.077, 0.74, 5.7, 24], "600 K": [0.067, 0.59, 5.0, 24], "900 K": [0.26, 0.54, 4.3, 23]}, "conductivity_over_relaxation_time_by_axis_1e18_per_ohm_m_s": {"best conducting": {"300 K": [0.17, 1.7, 13, 58], "600 K": [0.15, 1.4, 12, 56], "900 K": [0.47, 1.2, 10, 53]}, "second": {"300 K": [0.038, 0.36, 2.7, 10], "600 K": [0.035, 0.28, 2.3, 12], "900 K": [0.25, 0.28, 2.0, 12]}, "third": {"300 K": [0.02, 0.19, 1.4, 3.4], "600 K": [0.017, 0.14, 1.1, 3.9], "900 K": [0.068, 0.13, 0.86, 4.2]}}, "undoped_seebeck_coefficient_microvolt_per_K": {"300 K": 15, "600 K": -39, "900 K": -64}, "undoped_seebeck_coefficient_with_scattering_by_density_of_states_microvolt_per_K": {"300 K": -47, "600 K": -114, "900 K": -128}, "undoped_seebeck_coefficient_by_axis_microvolt_per_K": {"best conducting": {"300 K": 350, "600 K": 167, "900 K": 94}, "second": {"300 K": -582, "600 K": -380, "900 K": -315}, "third": {"300 K": 85, "600 K": -6, "900 K": -37}}, "undoped_conductivity_over_relaxation_time_1e18_per_ohm_m_s": {"300 K": 9.4e-05, "600 K": 0.03, "900 K": 0.27}, "undoped_conductivity_over_relaxation_time_by_axis_1e18_per_ohm_m_s": {"best conducting": {"300 K": 0.00016, "600 K": 0.051, "900 K": 0.45}, "second": {"300 K": 9.3e-05, "600 K": 0.031, "900 K": 0.29}, "third": {"300 K": 2.9e-05, "600 K": 0.0084, "900 K": 0.068}}, "undoped_carriers_of_each_sign_per_cm3": {"300 K": 610000000000000.0, "600 K": 2.3e+17, "900 K": 2.3e+18}, "fermi_level_below_the_valence_band_top_eV": {"300 K": [-0.05, 0.01, 0.13, 0.42], "600 K": [-0.17, -0.05, 0.1, 0.41], "900 K": [-0.24, -0.14, 0.06, 0.4]}, "conductivity_mass_in_electron_masses": {"300 K": [0.37, 0.38, 0.49, 1.2], "600 K": [0.47, 0.48, 0.56, 1.2], "900 K": [0.58, 0.59, 0.66, 1.2]}, "seebeck_mass_in_electron_masses": {"300 K": [0.48, 0.5, 0.6, 0.51], "600 K": [0.56, 0.56, 0.61, 0.59], "900 K": [0.6, 0.6, 0.62, 0.66]}, "highest_power_factor_over_relaxation_time_1e10_W_per_m_K2_s": {"300 K": 3.9, "600 K": 10, "900 K": 16}, "doping_at_that_power_factor_per_cm3": {"300 K": 4e+19, "600 K": 9e+19, "900 K": 1e+20}, "seebeck_coefficient_at_that_power_factor_microvolt_per_K": {"300 K": 128, "600 K": 147, "900 K": 161}, "gap_of_these_bands_eV": 0.49}, "structure": {"cell": {"a": 8.578, "b": 4.353, "c": 10.217, "beta": 104.07}, "sites": [["Sr", "2e", 0.2099, 0.25, 0.2756], ["Y", "2e", 0.6832, 0.25, 0.1679], ["Au", "2e", 0.0859, 0.25, 0.5896], ["Te", "2e", 0.076, 0.25, 0.8595], ["Te", "2e", 0.5748, 0.25, 0.8529], ["Te", "2e", 0.7264, 0.25, 0.4704]], "relaxed_in": "r²SCAN+rVV10", "starting_structure": "a calculated one from the Alexandria database"}, "ground_state": {"method": "r²SCAN+rVV10", "program": "dft", "energy_above_hull_meV_per_atom": 13, "magnetic_order": "none"}, "notes_on_the_results": {"notes": ["The undoped crystal's own electrons and holes change the coefficient by 10 μV/K or more up to 10¹⁸ per cm³ at 600 K and up to 10¹⁹ at 900 K, and the second set's often at heavier doping and lower temperature too. Those values hang on the gap, and on giving electrons and holes the same relaxation time. r²SCAN usually makes a gap too narrow. HSE06 gives these bands a gap of 0.79 eV.", "The bands have a gap of 0.49 eV, against a gap of 0.59 eV without spin–orbit coupling.", "Within 0.3 eV of their top, the valence bands have maxima at Γ (one valley).", "The sums count the calculated bands' states within 1.2 eV of the band edges, with BoltzTraP2's limit on the Fermi function's argument (fd._FD_XMAX) set to 60. For the second set, our script finds the mean squared velocity at each energy in bins of 0.005 meV, on up to eight randomly shifted k-meshes.", "BoltzTraP2 interpolated the bands from 706 k-points that symmetry leaves distinct, and misses further points near the edges by about 1 meV. The crystal's lattice planes lie up to 9.9 Å apart, so each k-point near a band edge was put on a line of 16 across the zone, at right angles to those planes. As a check, the sums were repeated with lines of half as many, and with a Fourier series that is smoother from one line to the next, each time with other random shifts. That changes the given tables of Seebeck coefficients and conductivities by 2% or less, with a coefficient's size taken as at least 86 μV/K and at most 500.", "The undoped values hang on the gap, and the coefficient above all on the assumption that electrons and holes have the same relaxation time. At 300 K the two sets disagree even in its sign, so the bands alone don't settle it. At 300 K they hold only for a perfect crystal, since a real one's defects can outnumber so few carriers."]}, "run_times": {"this_property": ["r²SCAN single point, 2 runs (12 atoms): 13 s (30 k-points) and 22 s (100 k-points) on 4 vCPUs (AMD EPYC).", "r²SCAN single point with band energies, 2 runs (12 atoms, 60 k-points): 14 s (bands at 30 k-points) and 19 s (bands at 119 k-points) on 16 vCPUs (AMD EPYC).", "r²SCAN+SOC single point with band energies, 4 runs (12 atoms, 48 k-points): from 24 s (bands at 33 k-points) to 2.0 min (bands at 103 k-points) on 16 vCPUs, summing to 4.1 min.", "r²SCAN+SOC single point with band energies, 3 runs (12 atoms, 48 k-points): from 99 s (bands at 164 k-points) to 2.2 min (bands at 165 k-points) on 16 vCPUs (Intel Xeon), summing to 5.8 min.", "BoltzTraP2, band interpolation and Boltzmann transport, 3 runs (12 atoms, 9 bands): from 20 s to 31 s (both of those: 706 irreducible k-points) on 4 vCPUs (AMD EPYC), summing to 77 s.", "BoltzTraP2, band interpolation and search for valleys (12 atoms, 9 bands, 219 irreducible k-points): 6 s on 4 vCPUs (AMD EPYC).", "Together these used 2.9 vCPU-hours."]}}